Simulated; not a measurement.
{"formula": "La4IrAsSe2", "space_group": "P2/m", "property": "Mössbauer parameters", "of": {"nucleus": "193Ir"}, "method": {"name": "r²SCAN+rVV10", "program": "dft", "known_error": "These runs use's own PAW data, which differ from the ground state's."}, "notes": ["Spin–orbit coupling is left out, which can move the gradients at and beside Ir. In our tests it moved some heavy elements' by next to nothing, and Bi's in Bi₂Se₃ by over half."], "structure": {"cell": {"a": 7.451, "b": 4.269, "c": 7.52, "beta": 107.82}, "sites": [["La", "2m", 0.2371, 0, 0.7733], ["La", "2n", 0.2413, 0.5, 0.2361], ["Ir", "1a", 0, 0, 0], ["As", "1e", 0.5, 0.5, 0], ["Se", "1f", 0, 0.5, 0.5], ["Se", "1g", 0.5, 0, 0.5]], "relaxed_in": "r²SCAN+rVV10", "starting_structure": "a calculated one from the Alexandria database"}, "values": {"sites": {"Ir": {"isomer_shift_mm_per_s": 3.7, "quadrupole_splitting_mm_per_s": 6.06, "Vzz_1e21_V_per_m2": 38.9, "asymmetry": 0.24, "Vzz_axis": "towards a neighbouring La"}}}, "ground_state": {"method": "r²SCAN+rVV10", "program": "dft", "energy_above_hull_meV_per_atom": 45, "magnetic_order": "none", "kind_of_order_is_decided_in_this_method": false}, "notes_on_the_results": {"notes": ["The parameters are for atoms at rest. Velocities are for the γ ray of 73 keV. The splitting has the sign of eQVzz, for the ground level's tabulated quadrupole moment Q of +751 mb (Stone, IAEA, INDC(NDS)-0833, 2021).", "By Löwdin's projections in the DFT code, Ir's d orbitals hold 8.15 electrons, and dxy + dx²−y² − (dxz + dyz)/2 − dz² is +0.10, with z along the axis of Vzz. These counts move charge from anions to cations, so they compare only between sites with like neighbours, and to about 0.03 electron. A positive imbalance makes Vzz more positive, but uneven p orbitals, which aren't counted, often outweigh it.", "The isomer shift is against Ir metal, from the density at the nucleus by a straight line that is fitted to the measured shifts of 7 sites. So few sites make the known error itself unsure, and five of them are complex ions, which we calculated in salts of our own choice."]}, "run_times": {"this_property": ["r²SCAN+rVV10 single point with electric field gradients (8 atoms, 1,760 k-points): 44 s on 16 vCPUs (Intel Xeon).", "r²SCAN+rVV10 single point with electric field gradients on a coarser k-mesh as a check (8 atoms, 864 k-points): 2.5 min on 4 vCPUs (Intel Xeon).", "r²SCAN+rVV10 single point (8 atoms, 384 k-points): 22 s on 16 vCPUs (AMD EPYC).", "Together these used 28 vCPU-minutes."]}}